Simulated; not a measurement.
{"formula": "SrTi2Nb2O6", "space_group": "P4/mmm", "property": "Bader charges", "method": {"name": "r²SCAN+U (U = 1.4 eV on Ti), with Bader's analysis of the density", "program": "our DFT code", "known_error": "In our tests on over 100 crystals, our DFT code's and VASP's mean charges of an element differed by 0.01 e in the median, and by about 0.3 e at most, in perchlorates, where our DFT code's match a calculation with all the electrons."}, "notes": ["A Bader charge is not an oxidation state: in a salt it's usually smaller, and in an alloy it also counts how the atoms share the space.", "Our own script averages the atoms' charges, and gives any maximum of the density on a bond between two like atoms of a non-metal or metalloid to those atoms.", "Electrons between the atoms, as in an electride, count as an atom's unless the density has a maximum there."], "caution": "The crystal's structure or ground state is in some doubt; see the notes after the results.", "structure": {"cell": {"a": 4.08, "c": 8.084}, "sites": [["Sr", "1a", 0, 0, 0], ["Ti", "2h", 0.5, 0.5, 0.2365], ["Nb", "2e", 0, 0.5, 0.5], ["O", "1b", 0, 0, 0.5], ["O", "1c", 0.5, 0.5, 0], ["O", "4i", 0, 0.5, 0.2378]], "relaxed_in": "r²SCAN+U (U = 1.4 eV on Ti)", "starting_structure": "a calculated one, made by putting other elements into a structure from the Materials Project or the Crystallography Open Database and relaxing it with the learned potential PET-OMat"}, "values": {"mean_charges_e": {"Sr": 1.67, "Ti": 1.97, "Nb": 1.2, "O": -1.34}, "mean_basin_volumes_Å3": {"Sr": 16.5, "Ti": 8.1, "Nb": 13.9, "O": 12.3}}, "ground_state": {"method": "r²SCAN+U", "program": "our DFT code", "energy_above_hull_meV_per_atom": 51, "magnetic_order": "none"}, "notes_on_the_results": {"notes": ["The remaining notes are on the crystal's structure and ground state.", "The crystal comes out as a metal with its U, which suits insulators: a U favours moments, and an order of charges or orbitals that would open a gap can be missed."]}, "run_times": {"this_property": ["Our DFT code, r²SCAN+U single point with Bader charges (11 atoms, 648 k-points): 32 s on 4 vCPUs (AMD EPYC)."]}}